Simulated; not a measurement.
{"formula": "SrBiCuOSe2", "space_group": "P2_1/m", "property": "phonon spectrum", "method": {"name": "harmonic phonons by finite displacements in r²SCAN", "program": "The DFT code for the forces and phonopy 4.13 for the interpolation, with our own scripts for the force constants and sums", "known_error": "In our tests of r²SCAN on insulators without moments, the highest optical frequency at Γ, without any longitudinal shift, was typically 1.3% from the measured one (91 crystals) and the entropy at 298 K 1.2% (62), with nine in ten within about 6 and 4%, but one soft polar mode was 30% too low."}, "notes": ["The force constants are from frozen waves at 8 distinct wavevectors, on a superlattice that is at least 8 Å across.", "The LO–TO splitting is from Born charges and ε∞ found by perturbation theory with r²SCAN.", "The optical frequencies at Γ are without the shift of the longitudinal modes.", "On a superlattice under 10 Å across the displacements may be off by 5% or more, since it has few of the long waves on which they rest.", "The sums over the modes are given whether or not the crystal survives to each temperature, and leave out anharmonicity and thermal expansion.", "An instability between the calculated wavevectors could be missed, as could a weak one to a uniform strain.", "The Debye temperature is that of a Debye spectrum with the same mean frequency, and can lie far from the usual one, which rests on the sound waves.", "The dispersion's lines are in the reciprocal axes of the conventional cell, and run from Γ up to the wave that doubles the primitive cell. A point with * is interpolated, which is least sure for the lowest branches, and can make a real mode imaginary. At ζ = 0 the longitudinal modes have their shift for that direction. On a superlattice under 10 Å across, a low mode with * can be off by half or more, as one was in our test of HfVGe.", "Wavevectors q are in the reciprocal axes of the conventional cell.", "The vibrations are calculated without spin–orbit coupling, which can shift them with such heavy atoms.", "The remaining notes are on the crystal's structure and ground state.", "r²SCAN puts Cu's and Ag's filled d levels too high, so such a compound's gap is typically 0.6 to 1.1 eV too narrow, and can close.", "With spin–orbit coupling a gap in r²SCAN is usually too narrow, so it needn't be nearer the real one than the gap without."], "structure": {"cell": {"a": 7.664, "b": 4.055, "c": 9.259, "beta": 113.89}, "sites": [["Sr", "2e", 0.1496, 0.25, 0.4122], ["Bi", "2e", 0.6108, 0.25, 0.2031], ["Cu", "2e", 0.8705, 0.25, 0.9679], ["O", "2e", 0.8295, 0.25, 0.4267], ["Se", "2e", 0.131, 0.25, 0.8724], ["Se", "2e", 0.5878, 0.25, 0.71]], "relaxed_in": "r²SCAN", "starting_structure": "a calculated one from the Open Quantum Materials Database"}, "values": {"has_imaginary_modes": false, "highest_frequency_cm-1": 580, "optical_frequencies_at_gamma_cm-1": [42, 46, 53, 61, 70, 70, 79, 80, 83, 89, 101, 101, 105, 112, 114, 122, 122, 134, 138, 140, 141, 145, 151, 154, 166, 172, 180, 297, 300, 315, 320, 528, 569], "highest_longitudinal_frequency_at_gamma_cm-1": 576, "frequencies_at_zone_boundary_cm-1": {"q = (0, 0, 1/2)": [30, 30, 36, 39, 52, 55, 57, 60, 68, 71, 83, 86, 89, 95, 99, 106, 108, 118, 120, 123, 137, 141, 142, 145, 152, 153, 162, 169, 174, 180, 298, 301, 314, 320, 572, 576], "q = (1/2, 0, 1/2)": [31, 32, 33, 42, 52, 54, 67, 70, 73, 76, 80, 83, 85, 87, 100, 110, 110, 110, 113, 122, 133, 134, 137, 150, 153, 155, 164, 170, 180, 187, 298, 298, 313, 337, 525, 573], "q = (1/2, 0, 0)": [36, 38, 47, 49, 51, 54, 56, 63, 70, 77, 82, 83, 85, 85, 104, 105, 111, 111, 111, 126, 134, 135, 139, 144, 152, 156, 168, 169, 177, 190, 298, 301, 314, 330, 532, 576], "q = (1/2, 1/2, 1/2)": [41, 41, 57, 57, 67, 67, 68, 68, 76, 76, 86, 86, 104, 104, 109, 109, 116, 116, 133, 133, 140, 140, 143, 143, 164, 164, 168, 168, 171, 171, 288, 288, 340, 340, 533, 533], "q = (0, 1/2, 0)": [42, 42, 63, 63, 65, 65, 71, 71, 75, 75, 86, 86, 102, 102, 109, 109, 116, 116, 132, 132, 139, 139, 155, 155, 159, 159, 166, 166, 175, 175, 289, 289, 339, 339, 534, 534], "q = (1/2, 1/2, 0)": [42, 42, 53, 53, 65, 65, 70, 70, 74, 74, 91, 91, 105, 105, 109, 109, 116, 116, 132, 132, 138, 138, 146, 146, 161, 161, 169, 169, 171, 171, 289, 289, 339, 339, 535, 535], "q = (0, 1/2, 1/2)": [44, 44, 60, 60, 67, 67, 70, 70, 74, 74, 86, 86, 103, 103, 110, 110, 114, 114, 134, 134, 138, 138, 154, 154, 162, 162, 169, 169, 170, 170, 288, 288, 339, 339, 536, 536]}, "dispersion_cm-1": {"(ζ, 0, 0)": {"ζ = 0": [0, 0, 0, 42, 46, 53, 61, 70, 70, 79, 81, 83, 89, 101, 105, 106, 114, 120, 122, 122, 134, 138, 140, 144, 145, 154, 166, 168, 180, 183, 297, 300, 315, 335, 541, 569], "ζ = 1/4*": [20, 26, 39, 46, 49, 53, 59, 69, 70, 74, 78, 78, 88, 98, 101, 108, 115, 115, 116, 124, 134, 137, 141, 143, 150, 156, 166, 168, 177, 188, 297, 300, 314, 333, 536, 573], "ζ = 1/2": [36, 38, 47, 49, 51, 54, 56, 63, 70, 77, 82, 83, 85, 85, 104, 105, 111, 111, 111, 126, 134, 135, 139, 144, 152, 156, 168, 169, 177, 190, 298, 301, 314, 330, 532, 576]}, "(0, ζ, 0)": {"ζ = 0": [0, 0, 0, 42, 46, 61, 61, 70, 70, 80, 83, 83, 89, 101, 105, 112, 114, 122, 122, 134, 138, 140, 141, 145, 151, 154, 166, 166, 172, 180, 300, 315, 319, 323, 528, 569], "ζ = 1/4*": [36, 41, 43, 58, 63, 65, 65, 70, 75, 79, 82, 85, 97, 101, 106, 112, 119, 121, 137, 139, 140, 142, 143, 150, 150, 156, 156, 163, 168, 177, 292, 300, 332, 334, 522, 556], "ζ = 1/2": [42, 42, 63, 63, 65, 65, 71, 71, 75, 75, 86, 86, 102, 102, 109, 109, 116, 116, 132, 132, 139, 139, 155, 155, 159, 159, 166, 166, 175, 175, 289, 289, 339, 339, 534, 534]}, "(0, 0, ζ)": {"ζ = 0": [0, 0, 0, 42, 46, 53, 61, 70, 74, 79, 82, 83, 89, 101, 101, 105, 114, 114, 122, 122, 138, 138, 140, 145, 151, 154, 165, 166, 173, 180, 297, 300, 315, 322, 569, 577], "ζ = 1/4*": [17, 19, 30, 42, 44, 53, 58, 71, 71, 76, 81, 85, 90, 97, 100, 106, 110, 118, 120, 123, 137, 140, 141, 145, 151, 153, 163, 167, 174, 180, 297, 300, 314, 321, 570, 576], "ζ = 1/2": [30, 30, 36, 39, 52, 55, 57, 60, 68, 71, 83, 86, 89, 95, 99, 106, 108, 118, 120, 123, 137, 141, 142, 145, 152, 153, 162, 169, 174, 180, 298, 301, 314, 320, 572, 576]}}, "density_of_states": {"bin_width_cm-1": 40, "percent_of_modes": [3, 25, 21, 23, 11, 0, 0, 6, 5, 0, 0, 0, 0, 4, 1]}, "mean_frequency_cm-1": 154, "mean_frequency_by_element_cm-1": {"Sr": 120, "Bi": 86, "Cu": 93, "O": 374, "Se": 126}, "debye_temperature_of_the_mean_frequency_K": 296, "widest_gap_cm-1": 178, "branch_groups": [{"branches": 30, "range_cm-1": [0, 190], "kinetic_energy_percent": {"Se": 40, "Cu": 20, "Bi": 20, "Sr": 20}}, {"branches": 4, "range_cm-1": [286, 343], "kinetic_energy_percent": {"O": 95}}, {"branches": 2, "range_cm-1": [521, 580], "kinetic_energy_percent": {"O": 95}}], "zero_point_energy_meV_per_atom": 28.7, "vibrational_free_energy_meV_per_atom": {"50 K": 28, "100 K": 22, "200 K": -3, "298 K": -38, "600 K": -189, "1000 K": -449}, "vibrational_entropy_J_per_K_mol_atoms": {"50 K": 6.3, "100 K": 16.1, "200 K": 29.9, "298 K": 39.0, "600 K": 55.8, "1000 K": 68.4}, "isochoric_heat_capacity_J_per_K_mol_atoms": {"50 K": 10.5, "100 K": 17.5, "200 K": 21.9, "298 K": 23.4, "600 K": 24.5, "1000 K": 24.8}, "isochoric_specific_heat_at_298_K_J_per_g_K": 0.262, "mean_on_site_force_constant_N_per_m": {"Sr": 85, "Bi": 156, "Cu": 38, "O": 147, "Se": 82}, "rms_displacement_along_one_axis_at_298_K_Å": {"Sr": 0.102, "Bi": 0.105, "Cu": 0.144, "O": 0.101, "Se": 0.106}, "rms_displacement_along_one_axis_at_0_K_Å": {"Sr": 0.043, "Bi": 0.036, "Cu": 0.058, "O": 0.059, "Se": 0.045}, "rms_displacement_by_axis_at_298_K_Å": {"Sr": {"a": 0.101, "b": 0.093, "c": 0.109}, "Bi": {"a": 0.115, "b": 0.101, "c": 0.109}, "Cu": {"a": 0.14, "b": 0.149, "c": 0.138}, "O": {"a": 0.102, "b": 0.099, "c": 0.106}, "Se": {"a": 0.101, "b": 0.097, "c": 0.112}}}, "ground_state": {"method": "r²SCAN", "program": "dft", "energy_above_hull_meV_per_atom": 3, "magnetic_order": "none"}, "notes_on_the_results": {"notes": ["The zone's boundary is listed only where a wave doubles the cell. The softest mode there has 50% of its kinetic energy on Bi, 24% on Sr and 19% on Se, and moves the atoms mostly along a."]}, "run_times": {"this_property": ["r²SCAN single point, 25 runs (12 atoms, 96 k-points): 29 to 47 s each on 4 vCPUs (AMD EPYC), summing to 18 min.", "r²SCAN single point, 72 runs (24 atoms, 48 k-points): 19 to 55 s each on 16 vCPUs, summing to 32 min.", "r²SCAN DFPT permittivity and Born charges with their ground state (12 atoms, 96 k-points, 300-point k-mesh for the density and further k-points of its own for the field's response): 3.9 min on 16 vCPUs (AMD EPYC).", "phonopy, phonon spectrum and thermal properties from given force constants (12 atoms): 3 s on 4 vCPUs (AMD EPYC).", "phonopy, phonon density of states from given force constants (12 atoms): 2 s on 4 vCPUs (AMD EPYC).", "phonopy, phonon dispersion from given force constants (12 atoms): 2 s on 4 vCPUs (AMD EPYC).", "Together these used 11 vCPU-hours."]}}